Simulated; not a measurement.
{"formula": "C8H20AuF6N4P", "space_group": "C2/m", "property": "relaxed structure and formation energy", "method": {"name": "r²SCAN+rVV10", "program": "dft", "known_error": "On molecular and organic crystals with hydrogen in our tests, none with a Hubbard U, it put 14 formation energies 0.1 eV per atom below their measured enthalpies, and made volumes 5% too small, on average. Its competing phases and elements may have used any of our builds. Put on one zero, their energies agreed within 0.13 meV per atom in nine of ten, but about one magnetic run in fifty ended in another state."}, "notes": ["The values with spin–orbit coupling rest on a further run, with no atom moved. All the others leave it out.", "The hull is built from a list of measured and predicted phases of these elements, in the same method. Most of those were relaxed by a learned potential and then loosely by DFT, which in a few left the potential's cell as it was.", "In our tests the cohesive energies of 22 transition metals missed by 0.4 eV per atom on average, and a compound carries its elements' errors in proportion.", "The formation energy leaves out zero-point energy, which matters with so much hydrogen, and in our tests those of compounds rich in N–H bonds lay 0.06 to 0.19 eV per atom below their measured enthalpies.", "The cohesive energy is relative to free atoms, and not to free molecules.", "An organic compound can lie far above the hull and still keep, since its bonds change only over high barriers.", "The groups are judged by their atoms' distances, and leave out bonds to metals.", "A label such as N1 counts that element's sites, in the structure's order.", "The formation energy is relative to N₂ molecules, H₂ molecules, fcc Au, graphite, black P (measured enthalpies usually start from red P or else from white P, which lies higher) and F₂ molecules.", "Our list of phases has no other structure of this formula, so none was compared.", "In a crystal of molecules, the gap in r²SCAN+rVV10 was typically 35 to 45% narrower than by G₀W₀ in our tests."], "structure": {"cell": {"a": 12.133, "b": 6.965, "c": 8.543, "beta": 98.71}, "sites": [["N", "4i", 0.2128, 0, 0.2189], ["N", "4i", 0.2412, 0, 0.9623], ["H", "4i", 0.1139, 0, 0.768], ["H", "4i", 0.2039, 0, 0.4584], ["H", "4i", 0.2963, 0, 0.253], ["H", "4i", 0.4021, 0, 0.9077], ["H", "8j", 0.0942, 0.1279, 0.3433], ["H", "8j", 0.1118, 0.3722, 0.9169], ["H", "8j", 0.2364, 0.1272, 0.7392], ["Au", "2a", 0, 0, 0], ["C", "4i", 0.1464, 0, 0.3473], ["C", "4i", 0.1694, 0, 0.0662], ["C", "4i", 0.2046, 0, 0.792], ["C", "4i", 0.3616, 0, 0.0127], ["P", "2d", 0, 0.5, 0.5], ["F", "4i", 0.4166, 0, 0.6306], ["F", "8j", 0.075, 0.3358, 0.5993]], "relaxed_in": "r²SCAN+rVV10", "before_relaxation": {"source": "a measured one from the Crystallography Open Database", "space_group": "C2/m", "cell": {"a": 12.255, "b": 7.216, "c": 8.599, "beta": 98.43}, "sites": [["N", "4i", 0.2121, 0, 0.2156], ["N", "4i", 0.2379, 0, 0.9595], ["H", "4i", 0.124, 0, 0.775], ["H", "4i", 0.191, 0, 0.435], ["H", "4i", 0.284, 0, 0.243], ["H", "4i", 0.394, 0, 0.911], ["H", "8j", 0.1, 0.096, 0.349], ["H", "8j", 0.119, 0.4, 0.935], ["H", "8j", 0.23, 0.112, 0.744], ["Au", "2a", 0, 0, 0], ["C", "4i", 0.1481, 0, 0.346], ["C", "4i", 0.1678, 0, 0.064], ["C", "4i", 0.2006, 0, 0.79], ["C", "4i", 0.358, 0, 0.0058], ["P", "2d", 0, 0.5, 0.5], ["F", "4i", 0.4128, 0, 0.6203], ["F", "8j", 0.0696, 0.3425, 0.6024]]}}, "values": {"formation_energy_eV_per_atom": -0.639, "energy_above_hull_meV_per_atom": 154, "cohesive_energy_eV_per_atom": 4.15, "band_gap_eV": 3.68, "gap_is_direct": false, "least_direct_gap_eV": 3.78, "density_g_per_cm3": 2.39, "volume_Å3_per_atom": 8.92, "magnetic_order": "none", "formation_energy_with_spin_orbit_eV_per_atom": -0.638, "band_gap_with_spin_orbit_eV": 3.63, "least_direct_gap_with_spin_orbit_eV": 3.74, "covalent_groups_of_non_metals_per_formula_unit": {"C4H10N2": 2, "PF6": 1}, "dimensions_of_bonding": 0, "is_polar": false, "nearest_neighbours_Å": {"N–H": 1.01, "H–C": 1.09, "N–C": 1.33, "P–F": 1.62, "Au–C": 2.05}, "neighbours": {"N1": "1 H at 1.01 Å and 2 C at 1.33 and 1.46 Å (C–N–C 124°)", "N2": "3 C (1 at 1.33, 1 at 1.45 and 1 at 1.46 Å)", "H1, H2, H4, H5, H6 and H7": "1 C at 1.09 to 1.10 Å", "H3": "1 N at 1.01 Å, facing 2 F at 2.18 Å (N–H···F 140°)", "Au": "2 C at 2.05 Å (180° apart)", "C1, C3 and C4": "3 H at 1.09 to 1.10 Å and 1 N at 1.45 to 1.46 Å", "C2": "2 N at 1.33 Å (117° apart) and 1 Au at 2.05 Å", "P": "6 F at 1.62 Å", "F1 and F2": "1 P at 1.62 Å"}, "lowest_mixture_of_other_formulas": [{"formula": "NH4F", "space_group": "P-43m", "share_of_atoms": 0.525, "formation_energy_eV_per_atom": -0.962, "structure_is_from": "our own calculations"}, {"formula": "C", "share_of_atoms": 0.172}, {"formula": "CH4", "space_group": "I-43m", "share_of_atoms": 0.141, "formation_energy_eV_per_atom": -0.258, "structure_is_from": "the Materials Project"}, {"formula": "PNH3F5", "space_group": "P2_1/c", "share_of_atoms": 0.125, "formation_energy_eV_per_atom": -1.989, "structure_is_from": "the Materials Project"}, {"formula": "Au2P3", "space_group": "C2/m", "share_of_atoms": 0.021, "formation_energy_eV_per_atom": -0.143, "structure_is_from": "the Materials Project"}, {"formula": "Au", "share_of_atoms": 0.017}], "energy_above_that_mixture_meV_per_atom": 154}, "measured": ["Measured at 90 K: a = 12.255 Å, b = 7.216 Å, c = 8.599 Å and β = 98.43° (Journal of the American Chemical Society, 2002; COD 4114660). The relaxed volume is 5.1% smaller. In the measured cell, the relaxed fractional coordinates put every atom but H within 0.10 Å of its measured place, and every H within 0.27 Å. A measured place of H is often rough, above all where it was found with X-rays, which hardly see H and put it too near the atom that it is bonded to.", "Measured: volume 9.40 Å³/atom (90 K, diffraction)."], "notes_on_the_results": {"notes": ["DFT reaches this structure both by itself and after a learned potential has taken the relaxation's first steps. No distortion of lower symmetry was looked for, except any that an order of spins or orbitals brings, so the crystal may be unstable against one.", "Its volume ends 5% smaller than in the measured structure from which it began. The calculation leaves out thermal and zero-point expansion.", "The strongest bonds, judged by their lengths, form separate AuC₈N₄H₂₀ and PF₆ groups, and the shortest contact between those is H–F at 2.18 Å. Between atoms other than H it is N–F at 3.02 Å.", "The NH₄F in the mixture lies 11 meV per atom below a measured form, which is in space group P6_3mc (COD 2107259).", "No moments survive from a start with parallel spins.", "The band gap is indirect, from the zone-boundary point k = (1, 0, 0) to a point near k = (0, 0.65, 0). The least direct gap lies at the zone-boundary point k = (1, 0, 0). Here k is in the reciprocal axes of the conventional cell."]}, "run_times": {"relaxation_and_ground_state": ["The learned potential PET-MAD, first guess at the structure, which DFT may not use (40 atoms): 29 s on 4 vCPUs (AMD EPYC).", "r²SCAN+rVV10 single point, 2 runs (40 atoms, 30 k-points, spin-polarised): 8 s each on 16 vCPUs (AMD EPYC).", "r²SCAN+rVV10 single point (40 atoms, 18 k-points): 30 s on 4 vCPUs (Intel Xeon).", "r²SCAN+rVV10 relaxation, 4 runs (40 atoms): from 11 s (18 k-points, 7 steps) to 20 s (30 k-points, 11 steps) on 16 vCPUs (AMD EPYC), summing to 67 s.", "r²SCAN+rVV10 single point with band energies, 2 runs (40 atoms, 30 k-points): 9 s (bands at 62 k-points) and 10 s (bands at 14 k-points) on 16 vCPUs (AMD EPYC).", "r²SCAN+rVV10+SOC single point with band energies (40 atoms, 18 k-points, bands at 11 k-points): 15 s on 16 vCPUs (AMD EPYC).", "Together these used 35 vCPU-minutes."]}}